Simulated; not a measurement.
{"title": "First ligand exchange, on hydroxylated α-Al₂O₃(0001), with 15.3 bridging OH per nm²: AlMe₃ monomer binds at O–H and loses Me as CH₄", "sort": "first ligand exchange", "process": "Steps of this sort occur in a precursor's half-cycle of atomic layer deposition. These molecules and this surface are one of many combinations that were calculated for comparison, and need not be a working process.", "equation": "O–H* + AlMe₃ → O–AlMe₂* + CH₄", "notation": "A star marks what is bound to the surface. Me is methyl. AlMe₃ arrives as a monomer. Such compounds can form dimers or chains, and the energies leave out what it takes to part those.", "surface": "hydroxylated α-Al₂O₃(0001), with 15.3 bridging OH per nm²", "molecules": ["AlMe₃, trimethylaluminium (TMA)", "CH₄, methane"], "series": [{"series": "on several surfaces: AlMe₃ monomer binds at X–H and loses Me as CH₄", "what_changes": "the surface", "here": "hydroxylated α-Al₂O₃(0001), with 15.3 bridging OH per nm²"}, {"series": "on hydroxylated α-Al₂O₃(0001), with 15.3 bridging OH per nm²: MMe₃ binds at O–H and loses Me as CH₄", "what_changes": "the central atom M", "here": "Al (monomer)"}, {"series": "on hydroxylated α-Al₂O₃(0001), with 15.3 bridging OH per nm²: AlL₃ binds at O–H and loses L as HL", "what_changes": "the ligand L", "here": "Me (monomer)"}, {"series": "on hydroxylated α-Al₂O₃(0001), with 15.3 bridging OH per nm²: a precursor of Al binds at O–H and loses Me as CH₄", "what_changes": "the rest of the precursor", "here": "AlMe₃ monomer"}, {"series": "on hydroxylated α-Al₂O₃(0001), with 15.3 bridging OH per nm²: AlMe₃ monomer loses one Me after another, the first as it arrives from the gas", "what_changes": "the number of ligands already lost", "here": 0}], "method": {"slab": "The slab was cut from the bulk crystal, with 4 Al–O₃–Al layers, of which the lowest is held. Each outer Al was replaced by three H. Its back is bare and relaxed. The cell has r²SCAN+rVV10's own lattice constants. For this record DFT relaxed all but the 35 held atoms of the slab's 154 (Al₄₉H₂₁O₈₄), in a periodic cell of 12.58 by 12.58 Å at 120° (1.37 nm²) that is 22.5 Å high.", "dft": "Plane-wave PAW DFT in our DFT code, with a cutoff of 540 eV (around which the plane waves fade out), the Γ point alone, Gaussian smearing of 0.01 eV and a dipole correction. Each gas is one molecule in a box, at the same cutoff. Structures were converged on r²SCAN+rVV10's own forces, to 0.03 eV/Å unless a doubt says otherwise, by our optimiser, in which a learned potential only chooses the next point. Each energy is then a single point with a search for lower electronic states, magnetic ones included. The values in HSE06-D3(BJ), rev-vdW-DF2, RPBE and ωB97M-V are such single points on r²SCAN+rVV10's structures, and not those methods' own minima or saddles. RPBE has no dispersion term, so can put a state that dispersion binds, as it does a large adsorbed molecule, far too high.", "search": "Paths were searched with the potential PET-MAD (PET-MAD-S 1.6, learned from r²SCAN without spin), with D3(BJ) added. From 28 choices of reacting atoms it relaxed 199 poses with the bonds half made, tried to climb from 32 of them to saddles, and drove the bonds from 20 other starts, and found 52 paths, repeats included. The choices were of these sorts: at an OH bonded to two Al, with that group's own hydrogen; at an OH bonded to two Al, with the proton of a neighbour, an OH bonded to two Al; at an OH bonded to two Al, with that group's own hydrogen, from a start that also touches an OH bonded to two Al. A second learned potential made 179 further searches for saddles and relaxed 200 poses of the adsorbed gas. 5 of the lowest paths were then tried in DFT. The record gives one that runs downhill from the gas if there is one, and otherwise the lowest, preferring those without side reactions. Each saddle has a negative curvature in DFT, and was followed down on both sides. A lower path, or another reaction altogether, may exist. Any barrier between the gas and the path's start wasn't searched for in DFT.", "zero_point_terms": "They are harmonic, from the vibrations of 20 atoms at and around the reacting bonds, with all the others held. Each is for r²SCAN+rVV10's own states, and needn't suit a method whose value is between others.", "warnings": "The optimiser's points go through the program's interface for dynamics, which can warn of a trajectory's energy whenever the search jumps to an unrelated structure. A real change of electronic state at a given structure shows against its single point, and is then listed as a doubt."}, "known_errors": ["This sort of step missed our check against measurements. Against 4 measured apparent activation energies, of silanes with silica's OH and of water with Al–CH₃, with zero-point terms added, r²SCAN+rVV10 was off by 0.27 eV on average (31% of their mean size), and too low in 2. On the same structures the error was 0.26 eV (30%) in HSE06-D3(BJ), 0.28 eV (33%) in rev-vdW-DF2, 0.48 eV (56%) in RPBE. Of 5 differences over 0.3 eV between those cases, r²SCAN+rVV10 had the right sign in 3, and was off by 0.45 eV (55%) on average. One reference was measured in supercritical CO₂, and one is our slope through two measured rates. No barrier of a metal precursor, or on a nitride, was checked. As a rough test of energies, one molecule's ligand exchanges in r²SCAN+rVV10 released this share of a whole cycle's measured heat, which includes the film's condensation: 72% for Al₂O₃.", "In 97 random steps of this kind, searched with one potential, a second search with twice the tries found a path more than 0.1 eV lower, or one with no barrier, in 16, where barriers averaged 0.9 eV. Three slower ones hadn't ended, and neither search can find a mechanism that wasn't among its routes.", "On our structures, mostly of non-metals, VASP's single points repeated 133 of r²SCAN+rVV10's barriers to 0.008 eV on average (1% of their mean size), and 159 reaction energies to 0.012 eV (1%). A finer k-mesh moved such values by under 0.01 eV on average (under 1%), and by 0.17 eV at most.", "Energies are electronic ones, extrapolated to no smearing, with no zero-point, thermal or entropy terms and no spin–orbit coupling. They hold for this slab and coverage, and the slab's size wasn't varied for this case."], "reacting_bonds": {"site_and_mechanism": "at an OH bonded to two Al, with the proton of a neighbour, an OH bonded to two Al", "bonds_to_form": ["H135–C160", "Al155–O128"], "bonds_to_break": ["O114–H135", "Al155–C160"]}, "outcome": "One saddle was found on the path.", "values": [{"quantity": "barrier", "definition": "The energy of the saddle less that of the adsorbed complex. The path itself starts 0.06 eV above the latter, and no barrier between those two was calculated.", "eV": {"r²SCAN+rVV10": 0.84, "HSE06-D3(BJ)": 0.86, "rev-vdW-DF2": 0.83, "RPBE": 1.06, "ωB97M-V": 0.96}, "agreement": "The slab's 4 methods with dispersion span 0.13 eV, or 15% of r²SCAN+rVV10's value.", "zero_point_term_to_add_eV": {"r²SCAN+rVV10": -0.12}}, {"quantity": "saddle's energy from the gas", "definition": "The energy of the saddle less that of the reactants apart. It's negative where the saddle lies below the gas's level.", "eV": {"r²SCAN+rVV10": -0.88, "HSE06-D3(BJ)": -0.92, "rev-vdW-DF2": -0.66, "RPBE": 0.67, "ωB97M-V": -0.75}, "agreement": "The slab's 4 methods with dispersion agree on the sign, and span 0.26 eV, or 30% of r²SCAN+rVV10's value. RPBE, without dispersion, has the opposite sign to r²SCAN+rVV10.", "zero_point_term_to_add_eV": {"r²SCAN+rVV10": -0.03}}, {"quantity": "reverse barrier", "definition": "The energy of the saddle less that of the path's end.", "eV": {"r²SCAN+rVV10": 1.89, "HSE06-D3(BJ)": 1.93, "rev-vdW-DF2": 1.89, "RPBE": 2.14, "ωB97M-V": 2.03}, "agreement": "The slab's 4 methods with dispersion span 0.14 eV, or 7% of r²SCAN+rVV10's value.", "zero_point_term_to_add_eV": {"r²SCAN+rVV10": -0.11}}, {"quantity": "adsorption energy", "definition": "The energy of the adsorbed complex less that of the reactants apart. It's negative where the gas binds, before it reacts. Only places near the reacting sites were searched.", "eV": {"r²SCAN+rVV10": -1.72, "HSE06-D3(BJ)": -1.78, "rev-vdW-DF2": -1.49, "RPBE": -0.39, "ωB97M-V": -1.71}, "agreement": "The slab's 4 methods with dispersion agree on the sign, and span 0.29 eV, or 17% of r²SCAN+rVV10's value. RPBE, without dispersion, has the same sign as r²SCAN+rVV10.", "zero_point_term_to_add_eV": {"r²SCAN+rVV10": 0.1}}, {"quantity": "reaction energy", "definition": "The energy of the products apart less that of the reactants apart. It's negative where the step releases energy. The surface after was relaxed from this path's end, and may not be in its lowest form.", "eV": {"r²SCAN+rVV10": -2.54, "HSE06-D3(BJ)": -2.6, "rev-vdW-DF2": -2.36, "RPBE": -1.59, "ωB97M-V": -2.53}, "agreement": "The slab's 4 methods with dispersion agree on the sign, and span 0.24 eV, or 9% of r²SCAN+rVV10's value. RPBE, without dispersion, has the same sign as r²SCAN+rVV10.", "zero_point_term_to_add_eV": {"r²SCAN+rVV10": 0.03}}, {"quantity": "reaction energy to the lowest product found", "definition": "The same equation's energy, to the lowest product of a separate search over sites and conformers, which a learned potential proposed and DFT relaxed. No path to that product was calculated. This case's series take this value. Its route or site, before it relaxed: with the Al set on two O of the face's, in a search over the places beside its anchor. In it O128 is bonded to Al155, Al109 and Al100; Al155 is bonded to O128, O114, C156 and C164.", "eV": {"r²SCAN+rVV10": -2.67, "HSE06-D3(BJ)": -2.74, "rev-vdW-DF2": -2.47, "RPBE": -1.72, "ωB97M-V": -2.63}, "agreement": "The slab's 4 methods with dispersion agree on the sign, and span 0.27 eV, or 10% of r²SCAN+rVV10's value. RPBE, without dispersion, has the same sign as r²SCAN+rVV10."}, {"quantity": "reaction energy before anything leaves", "definition": "The energy of the path's end less that of the reactants apart.", "eV": {"r²SCAN+rVV10": -2.77, "HSE06-D3(BJ)": -2.84, "rev-vdW-DF2": -2.56, "RPBE": -1.47, "ωB97M-V": -2.77}, "agreement": "The slab's 4 methods with dispersion agree on the sign, and span 0.28 eV, or 10% of r²SCAN+rVV10's value. RPBE, without dispersion, has the same sign as r²SCAN+rVV10.", "zero_point_term_to_add_eV": {"r²SCAN+rVV10": 0.08}}, {"quantity": "desorption energy of what leaves", "definition": "The energy of the products apart less that of the path's end. It includes the surface's relaxation afterwards, and no barrier to it was searched for.", "eV": {"r²SCAN+rVV10": 0.23, "HSE06-D3(BJ)": 0.24, "rev-vdW-DF2": 0.2, "RPBE": -0.12, "ωB97M-V": 0.24}, "agreement": "The slab's 4 methods with dispersion agree on the sign, and span 0.04 eV, or 17% of r²SCAN+rVV10's value. RPBE, without dispersion, has the opposite sign to r²SCAN+rVV10.", "zero_point_term_to_add_eV": {"r²SCAN+rVV10": -0.05}}], "rate_constants": {"about": "log₁₀ of rates in s⁻¹ over one saddle at one site, by harmonic transition-state theory. Each takes its method's energies, and r²SCAN+rVV10's quantum vibrations of the atoms that the zero-point terms cover, with those under 50 cm⁻¹ raised to that. The spread is that of the methods with dispersion. It isn't the whole error, since tunnelling, other paths, anharmonic motion and the other atoms' entropy are left out. None is given where a barrier is too low for the theory, or from a molecule that the method binds by under 3kT. They haven't been checked against measurements, and aren't rates of growth or etching.", "tables": [{"of": "From the gas over the saddle. It's for a free site and an ideal gas at 1 Torr, and holds while adsorbed molecules mostly desorb again. None is given where they would mostly fill the site.", "rates": [{"celsius": 300, "log10_per_second": {"r²SCAN+rVV10": null, "HSE06-D3(BJ)": null, "rev-vdW-DF2": 4.2, "RPBE": -7.5, "ωB97M-V": null}}, {"celsius": 400, "log10_per_second": {"r²SCAN+rVV10": null, "HSE06-D3(BJ)": null, "rev-vdW-DF2": 3.3, "RPBE": -6.7, "ωB97M-V": 3.9}}]}, {"of": "From the adsorbed complex over the saddle. The molecule can desorb instead, so this doesn't rank gases by how readily they react.", "rates": [{"celsius": 100, "log10_per_second": {"r²SCAN+rVV10": 2.9, "HSE06-D3(BJ)": 2.5, "rev-vdW-DF2": 3.0, "RPBE": -0.1, "ωB97M-V": 1.1}, "spread_in_decades": 1.9}, {"celsius": 200, "log10_per_second": {"r²SCAN+rVV10": 4.9, "HSE06-D3(BJ)": 4.6, "rev-vdW-DF2": 5.0, "RPBE": 2.6, "ωB97M-V": 3.6}, "spread_in_decades": 1.4}, {"celsius": 300, "log10_per_second": {"r²SCAN+rVV10": 6.3, "HSE06-D3(BJ)": 6.0, "rev-vdW-DF2": 6.3, "RPBE": 4.3, "ωB97M-V": 5.1}, "spread_in_decades": 1.2}, {"celsius": 400, "log10_per_second": {"r²SCAN+rVV10": 7.2, "HSE06-D3(BJ)": 7.0, "rev-vdW-DF2": 7.3, "RPBE": 5.6, "ωB97M-V": 6.3}, "spread_in_decades": 1.0}]}, {"of": "Backwards from the path's end over the saddle. The molecule can desorb instead, so this doesn't rank gases by how readily they react.", "rates": [{"celsius": 100, "log10_per_second": {"r²SCAN+rVV10": -12.7, "HSE06-D3(BJ)": -13.2, "rev-vdW-DF2": -12.8, "RPBE": null, "ωB97M-V": -14.6}, "spread_in_decades": 1.9}, {"celsius": 200, "log10_per_second": {"r²SCAN+rVV10": -7.7, "HSE06-D3(BJ)": -8.1, "rev-vdW-DF2": -7.7, "RPBE": null, "ωB97M-V": -9.2}, "spread_in_decades": 1.5}, {"celsius": 300, "log10_per_second": {"r²SCAN+rVV10": -4.4, "HSE06-D3(BJ)": -4.8, "rev-vdW-DF2": null, "RPBE": null, "ωB97M-V": -5.6}}, {"celsius": 400, "log10_per_second": {"r²SCAN+rVV10": -2.1, "HSE06-D3(BJ)": -2.4, "rev-vdW-DF2": null, "RPBE": null, "ωB97M-V": -3.2}}]}]}, "notes": ["DFT's first path began with a bond already parted or formed, and the way there raised its top to -0.57 eV from the reactants apart in r²SCAN+rVV10. It then tried the proposed paths that start whole and whose saddles lay below that. This record gives the second path. The first's last energy is -2.29 eV."], "states": {"about": "All of these are r²SCAN+rVV10's, unless a key names another method. An atom's number is its place in the cell, and a bonded neighbour is any atom within about 1.3 times the sum of the covalent radii, which at a saddle can be a mere contact. Energies count from the surface before the step, with any arriving gas far away. An imaginary wavenumber is from DFT's curvature along a direction that the optimiser's model gave, so its size is a lower limit. Stiff vibrations are the harmonic ones above 1300 cm⁻¹, of the atoms around the reacting bonds alone. A slab's gap and edges are those of the whole thin slab at its k-points, surface states and underside included, so they aren't the material's own. Where a molecule has no bound empty level, its LUMO is a state of its box. The dipole is the whole cell's, and is positive where its positive end is on top.", "in_order": [{"state": "the surface before the step", "is": "a minimum", "lengths_Å": {"O114–H135": 0.96}, "stiff_vibrations_per_cm": [3614, 3838], "bonded_neighbours_Å": {"O114": "H135 0.96, Al110 1.83, Al100 1.94", "O128": "H151 0.97, Al109 1.82, Al100 1.93", "H135": "O114 0.96"}, "bader_charges_e": {"O114": -1.43, "O128": -1.5, "H135": 0.57}, "gap_eV": {"r²SCAN+rVV10": 5.0, "HSE06-D3(BJ)": 5.69}, "band_edges_from_the_vacuum_eV": {"r²SCAN+rVV10": {"highest_filled": -5.57, "lowest_empty": -0.57}, "HSE06-D3(BJ)": {"highest_filled": -6.32, "lowest_empty": -0.63}}, "dipole_e_Å": 0.84}, {"state": "the arriving gas", "is": "a molecule of AlC₃H₉", "lengths_Å": {"Al155–C160": 1.95}, "bonded_neighbours_Å": {"Al155": "C156 1.95, C160 1.95, C164 1.95", "C160": "H161 1.09, H162 1.09, H163 1.10, Al155 1.95"}, "bader_charges_e": {"Al155": 2.35, "C160": -0.75}, "homo_lumo_gap_eV": {"r²SCAN+rVV10": 5.74, "HSE06-D3(BJ)": 6.39}}, {"state": "the adsorbed complex", "is": "a minimum off the path, the lowest that was found with the gas whole, which may lie at another site", "energy_eV": -1.72, "lengths_Å": {"Al155–C160": 2.0, "Al155–O129": 1.93, "Al155–H152": 2.36}, "bonded_neighbours_Å": {"O129": "H152 0.99, Al110 1.90, Al155 1.93, Al101 2.17", "H152": "O129 0.99", "Al155": "O129 1.93, C164 1.99, C156 1.99, C160 2.00", "C160": "H161 1.10, H163 1.10, H162 1.10, Al155 2.00"}, "bader_charges_e": {"O129": -1.56, "H152": 0.64, "Al155": 2.42, "C160": -0.71, "sum over the atoms from the gas": 0.04}, "gap_eV": {"r²SCAN+rVV10": 5.12, "HSE06-D3(BJ)": 5.69}, "dipole_e_Å": 0.28, "other_bonds_since_the_reactants": "O129–Al155 formed"}, {"state": "the path's start", "is": "a minimum", "energy_eV": -1.66, "lengths_Å": {"H135–C160": 2.02, "Al155–O128": 1.94, "O114–H135": 0.96, "Al155–C160": 1.99}}, {"state": "the saddle", "is": "a saddle", "energy_eV": -0.88, "lengths_Å": {"H135–C160": 1.5, "Al155–O128": 1.98, "O114–H135": 1.15, "Al155–C160": 2.17}, "angles_deg": {"O114–H135–C160": 166, "Al155–C160–H135": 58, "C160–Al155–O128": 147}, "imaginary_wavenumber_per_cm": 926, "bonded_neighbours_Å": {"O114": "H135 1.15, Al110 1.80, Al100 1.90, Al155 2.15", "O128": "H151 0.98, Al109 1.85, Al155 1.98, Al100 2.06", "H135": "O114 1.15, Al155 1.88", "Al155": "H135 1.88, O128 1.98, O114 2.15, C164 2.00, C156 2.01, C160 2.17", "C160": "H163 1.09, H162 1.10, H161 1.10, Al155 2.17"}, "bader_charges_e": {"O114": -1.58, "O128": -1.55, "H135": 0.49, "Al155": 2.47, "C160": -0.57}, "gap_eV": {"r²SCAN+rVV10": 4.42, "HSE06-D3(BJ)": 5.03}, "dipole_e_Å": 0.03}, {"state": "the path's end", "is": "a minimum", "energy_eV": -2.77, "lengths_Å": {"H135–C160": 1.09, "Al155–O128": 1.94, "O114–H135": 3.19, "Al155–C160": 3.68}, "bonded_neighbours_Å": {"O114": "Al110 1.79, Al155 1.79, Al100 1.89", "O128": "H151 0.98, Al109 1.87, Al155 1.94, Al100 2.22", "H135": "C160 1.09", "Al155": "O114 1.79, O128 1.94, C164 1.98, C156 2.01", "C160": "H162 1.09, H163 1.09, H135 1.09, H161 1.09"}, "bader_charges_e": {"O114": -1.71, "O128": -1.55, "H135": 0.02, "Al155": 2.48, "C160": -0.02}, "gap_eV": {"r²SCAN+rVV10": 4.4, "HSE06-D3(BJ)": 4.96}, "dipole_e_Å": 0.22, "other_bonds_since_the_reactants": "O114–Al155 formed"}, {"state": "the surface after the step", "is": "a minimum", "lengths_Å": {"Al155–O128": 1.94}, "bonded_neighbours_Å": {"O114": "Al110 1.79, Al155 1.79, Al100 1.89", "O128": "H151 0.98, Al109 1.87, Al155 1.94, Al100 2.21", "Al155": "O114 1.79, O128 1.94, C164 1.98, C156 2.01"}, "bader_charges_e": {"O114": -1.71, "O128": -1.55, "Al155": 2.48}, "gap_eV": {"r²SCAN+rVV10": 4.36, "HSE06-D3(BJ)": 4.94}, "band_edges_from_the_vacuum_eV": {"r²SCAN+rVV10": {"highest_filled": -5.46, "lowest_empty": -1.1}, "HSE06-D3(BJ)": {"highest_filled": -6.05, "lowest_empty": -1.11}}, "dipole_e_Å": 0.19, "other_bonds_since_the_reactants": "O114–Al155 formed"}, {"state": "the leaving gas", "is": "a molecule of CH₄", "lengths_Å": {"H135–C160": 1.09}, "bonded_neighbours_Å": {"H135": "C160 1.09", "C160": "H161 1.09, H163 1.09, H162 1.09, H135 1.09"}, "bader_charges_e": {"H135": -0.01, "C160": 0.02}, "homo_lumo_gap_eV": {"r²SCAN+rVV10": 9.74, "HSE06-D3(BJ)": 10.18}}]}, "structures": {"about": "Positions in Å of the reacting groups and the atoms that hold them, with the vacuum along +z. The slab is periodic in its plane, so two bonded atoms may be printed a cell apart. The minima and saddles are r²SCAN+rVV10's.", "the path's start": "Al100 1.76 5.24 11.35; Al109 3.60 3.12 11.70; Al110 2.68 7.81 11.73; O114 1.53 6.68 12.52; O128 3.28 4.65 12.77; H135 1.64 6.43 13.44; H151 4.04 5.27 12.62; Al155 3.15 4.62 14.71; C156 5.01 4.87 15.39; H157 5.75 4.08 15.19; H158 4.93 4.90 16.48; H159 5.49 5.82 15.11; C160 2.03 6.12 15.40; H161 2.35 7.15 15.19; H162 2.13 6.01 16.49; H163 0.95 6.06 15.20; C164 2.46 2.88 15.39; H165 1.45 2.60 15.08; H166 3.12 2.01 15.25; H167 2.42 3.01 16.48", "the saddle": "Al100 1.79 5.24 11.32; Al109 3.59 3.12 11.70; Al110 2.68 7.79 11.76; O114 1.66 6.60 12.65; O128 3.23 4.66 12.66; H135 1.07 6.63 13.64; H151 4.01 5.26 12.61; Al155 2.23 5.29 14.25; C156 3.67 6.30 15.21; H157 4.71 6.06 14.94; H158 3.59 6.05 16.28; H159 3.55 7.39 15.17; C160 0.52 6.38 15.02; H161 0.09 7.39 14.91; H162 0.98 6.39 16.01; H163 -0.32 5.69 15.04; C164 2.00 3.58 15.26; H165 1.18 2.91 14.96; H166 2.93 2.99 15.27; H167 1.82 3.81 16.32", "the path's end": "Al100 1.76 5.26 11.29; Al109 3.59 3.13 11.72; Al110 2.65 7.76 11.77; O114 1.63 6.58 12.64; O128 3.27 4.64 12.79; H135 1.11 8.53 15.12; H151 4.08 5.18 12.71; Al155 2.18 5.63 14.05; C156 3.50 6.60 15.21; H157 4.55 6.30 15.06; H158 3.29 6.39 16.26; H159 3.46 7.69 15.11; C160 0.21 8.27 15.68; H161 -0.49 9.11 15.69; H162 0.49 8.03 16.70; H163 -0.26 7.40 15.23; C164 1.00 4.61 15.28; H165 -0.05 4.83 15.08; H166 1.11 3.52 15.15; H167 1.19 4.82 16.34"}, "run_times": ["search for the step's paths with the learned potential PET-MAD and D3(BJ) (167 atoms): 5,913 s on 16 vCPUs (AMD EPYC).", "first guesses at the step's saddles with the learned potential PET-MAD and D3(BJ) (167 atoms): 844 s on 16 vCPUs (AMD EPYC).", "searches for saddles and their ends with a learned potential, and not DFT, 3 runs (167 atoms): 40 to 287 s each on one shared H100.", "turning groups about their bonds, with no energies: 2 s on 4 vCPUs (AMD EPYC).", "relaxations with a learned potential, and not DFT, 2 runs (162 to 167 atoms): 33 to 44 s each on one shared H100.", "checks of the proposed structures with the learned potential PET-MAD and D3(BJ), 2 runs (167 atoms): 36 to 451 s each on 8 vCPUs (AMD EPYC).", "r²SCAN+rVV10 relaxation in our DFT code, with the learned potential PET-MAD choosing the steps, 14 runs (154 to 167 atoms): 33 to 210 s each on 16 vCPUs (AMD EPYC, Intel Xeon).", "r²SCAN+rVV10 single point in our DFT code, with a search for lower electronic states, 23 runs (154 to 167 atoms): 41 to 132 s each on 16 vCPUs (AMD EPYC, Intel Xeon).", "r²SCAN+rVV10 relaxation of a molecule in our DFT code, with the learned potential PET-MAD choosing the steps, 4 runs (5 to 13 atoms): 15 to 27 s each on 8 vCPUs (AMD EPYC).", "r²SCAN+rVV10 single point of a molecule in our DFT code, with a search for lower electronic states, 4 runs (5 to 13 atoms): 17 to 34 s each on 8 vCPUs (AMD EPYC, Intel Xeon).", "r²SCAN+rVV10 search for saddles and their ends in our DFT code, with the learned potential PET-MAD choosing the steps, 4 runs (167 atoms): 611 to 1,212 s each on 16 vCPUs (AMD EPYC).", "search for the lowest product with the learned potential PET-MAD and D3(BJ) (167 atoms): 655 s on 16 vCPUs (AMD EPYC).", "relaxations with the learned potential PET-MAD and D3(BJ) (162 atoms): 419 s on 16 vCPUs (AMD EPYC).", "rev-vdW-DF2 single point in our DFT code, with a search for lower electronic states, 2 runs (154 to 162 atoms): 28 to 48 s each on 16 vCPUs (AMD EPYC, Intel Xeon).", "RPBE single point in our DFT code, with a search for lower electronic states, 2 runs (154 to 162 atoms): 21 to 41 s each on 16 vCPUs (AMD EPYC, Intel Xeon).", "HSE06-D3(BJ) single point in our DFT code, with a search for lower electronic states (162 atoms): 15 s on one H100.", "ωB97M-V single point in our DFT code, with a search for lower electronic states (162 atoms): 26 s on one H100.", "rev-vdW-DF2 single point of a molecule in our DFT code, with a search for lower electronic states, 2 runs (5 to 13 atoms): 11 to 18 s each on 8 vCPUs (AMD EPYC).", "RPBE single point of a molecule in our DFT code, with a search for lower electronic states, 2 runs (5 to 13 atoms): 7 to 9 s each on 8 vCPUs (AMD EPYC).", "HSE06-D3(BJ) single point of a molecule in our DFT code, with a search for lower electronic states, 2 runs (5 to 13 atoms): 12 to 23 s each on 8 vCPUs (AMD EPYC).", "ωB97M-V single point of a molecule in our DFT code, with a search for lower electronic states, 2 runs (5 to 13 atoms): 30 to 65 s each on 8 vCPUs (AMD EPYC).", "HSE06-D3(BJ) single point in our DFT code, with a search for lower electronic states (154 atoms): 16 s on one H200.", "ωB97M-V single point in our DFT code, with a search for lower electronic states (154 atoms): 19 s on one H200.", "rev-vdW-DF2 single points on 5 structures in our DFT code, with a search for lower electronic states (167 atoms): 296 s on 16 vCPUs (AMD EPYC).", "RPBE single points on 5 structures in our DFT code, with a search for lower electronic states (167 atoms): 191 s on 16 vCPUs (AMD EPYC).", "HSE06-D3(BJ) single points on 5 structures in our DFT code, with a search for lower electronic states (167 atoms): 79 s on one H200.", "ωB97M-V single points on 5 structures in our DFT code, with a search for lower electronic states (167 atoms): 106 s on one H200.", "r²SCAN+rVV10 force constants by finite differences in our DFT code, 9 runs (154 to 167 atoms): 318 to 963 s each on 16 vCPUs (AMD EPYC).", "r²SCAN+rVV10 force constants by finite differences in our DFT code, 2 runs (5 to 13 atoms): 54 to 294 s each on 8 vCPUs (AMD EPYC).", "rev-vdW-DF2 single points on 4 structures in our DFT code, with a search for lower electronic states (167 atoms): 175 s on 16 vCPUs (AMD EPYC).", "RPBE single points on 4 structures in our DFT code, with a search for lower electronic states (167 atoms): 165 s on 16 vCPUs (AMD EPYC).", "HSE06-D3(BJ) single points on 4 structures in our DFT code, with a search for lower electronic states (167 atoms): 48 s on one H200.", "ωB97M-V single points on 4 structures in our DFT code, with a search for lower electronic states (167 atoms): 92 s on one H200."]}